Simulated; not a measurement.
{"formula": "CdTe", "space_group": "F-43m", "property": "the elastic constants, and the bulk, shear and Young's moduli", "method": {"name": "small strains, starting from the crystal as relaxed in r²SCAN+rVV10", "program": "our DFT code", "run_in": "r²SCAN+rVV10", "as_run": ["Our DFT code strained the relaxed crystal, in r²SCAN+rVV10."], "in_general": "The cell is strained slightly along each independent direction, its atoms are relaxed, and the elastic constants are read from the stresses, in the ground state's own method and magnetic order. The moduli are Hill's means for a dense polycrystal at 0 K. They say how a perfect crystal gives at first, and nothing of when it yields or breaks. Our DFT code, VASP or ABINIT gives the forces and stresses, and our own scripts fit the constants to them. Outside our DFT code they also relax the atoms, and they correct VASP's stress for its cutoff."}, "notes": ["Our DFT code strained the relaxed crystal, in r²SCAN+rVV10."], "values": {"bulk_modulus_in_GPa": 42, "shear_modulus_in_GPa": 14, "Young's_modulus_in_GPa": 37}, "structure": {"cell": {"a": 6.52}, "sites": [["Cd", "4a", 0, 0, 0], ["Te", "4c", 0.25, 0.25, 0.25]], "relaxed_in": "r²SCAN+rVV10", "starting_structure": "a measured one from the Crystallography Open Database"}, "notes_on_the_results": {"notes": ["Elastic constants in GPa (atoms relaxed under strains of about 1%): C₁₁ = 53.1, C₁₂ = 37.1, C₄₄ = 19.4.", "A polycrystal, by Hill's mean: bulk modulus 42.4 GPa, shear modulus 13.6 GPa, Young's modulus 36.8 GPa, Poisson's ratio 0.36."]}, "run_times": {"this_calculation": ["Our DFT code, r²SCAN+rVV10 relaxation in a fixed cell for the elastic constants, 2 runs (2 atoms, 7×7×7 k-mesh, 3 steps): 25 to 26 s each on 4 vCPUs (Intel Xeon)."]}}